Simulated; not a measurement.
{"formula": "Zr2Ni2Pd", "space_group": "P4/mbm", "property": "Bader charges", "method": {"name": "r²SCAN, with Bader's analysis of the density", "program": "our DFT code", "known_error": "In our tests on over 100 crystals, our DFT code's and VASP's mean charges of an element differed by 0.01 e in the median, and by about 0.3 e at most, in perchlorates, where our DFT code's match a calculation with all the electrons."}, "notes": ["A Bader charge is not an oxidation state: in a salt it's usually smaller, and in an alloy it also counts how the atoms share the space.", "Our own script averages the atoms' charges, and gives any maximum of the density on a bond between two like atoms of a non-metal or metalloid to those atoms.", "Electrons between the atoms, as in an electride, count as an atom's unless the density has a maximum there."], "structure": {"cell": {"a": 6.968, "c": 3.273}, "sites": [["Zr", "4g", 0.1743, 0.6743, 0], ["Ni", "4h", 0.3748, 0.8748, 0.5], ["Pd", "2b", 0, 0, 0.5]], "relaxed_in": "r²SCAN", "starting_structure": "a calculated one from the Open Quantum Materials Database"}, "values": {"mean_charges_e": {"Zr": 1.59, "Ni": -1.1, "Pd": -0.98}, "mean_basin_volumes_Å3": {"Zr": 13.5, "Ni": 15.8, "Pd": 20.9}}, "ground_state": {"method": "r²SCAN", "program": "our DFT code", "energy_above_hull_meV_per_atom": 0, "magnetic_order": "none"}, "run_times": {"this_property": ["Our DFT code, r²SCAN single point with Bader charges (10 atoms, 550 k-points): 37 s on 4 vCPUs (AMD EPYC)."]}}